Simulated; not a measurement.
{"formula": "Li3Eu2NbN4", "space_group": "C2/c", "property": "Bader charges", "method": {"name": "r²SCAN, with Bader's analysis of the density", "program": "our DFT code", "known_error": "In our tests on over 100 crystals, our DFT code's and VASP's mean charges of an element differed by 0.01 e in the median, and by about 0.3 e at most, in perchlorates, where our DFT code's match a calculation with all the electrons."}, "notes": ["A Bader charge is not an oxidation state: in a salt it's usually smaller, and in an alloy it also counts how the atoms share the space.", "Our own script averages the atoms' charges, and gives any maximum of the density on a bond between two like atoms of a non-metal or metalloid to those atoms.", "The remaining notes are on the crystal's structure and ground state.", "r²SCAN can make the volume of a compound of divalent Eu 5% too small.", "r²SCAN puts europium's filled 4f states too high, so the real gap may be much wider than r²SCAN's.", "r²SCAN can choose the wrong magnetic order, or give one to a crystal that really has none."], "caution": "The crystal's structure or ground state is in some doubt; see the notes after the results.", "structure": {"cell": {"a": 10.573, "b": 5.542, "c": 10.929, "beta": 120.7}, "sites": [["Li", "4e", 0, 0.1417, 0.25], ["Li", "8f", 0.2019, 0.22, 0.5712], ["Eu", "8f", 0.1387, 0.2753, 0.099], ["Nb", "4e", 0, 0.6599, 0.25], ["N", "8f", 0.1049, 0.1293, 0.6859], ["N", "8f", 0.1244, 0.4457, 0.4071]], "relaxed_in": "r²SCAN", "starting_structure": "a calculated one from the Open Quantum Materials Database"}, "values": {"mean_charges_e": {"Li": 0.86, "Eu": 1.4, "Nb": 2.13, "N": -1.88}, "mean_basin_volumes_Å3": {"Li": 3.2, "Eu": 19.7, "Nb": 12.0, "N": 19.2}}, "ground_state": {"method": "r²SCAN", "program": "our DFT code", "energy_above_hull_meV_per_atom": 55, "magnetic_order": "ferromagnetic"}, "notes_on_the_results": {"notes": ["The remaining notes are on the crystal's structure and ground state.", "The crystal's relaxation moved far from the starting structure."]}, "run_times": {"this_property": ["Our DFT code, r²SCAN single point with Bader charges (20 atoms, 144 k-points, spin-polarised): 52 s on 16 vCPUs (Intel Xeon)."]}}